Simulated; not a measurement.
{"formula": "CdZnSe2", "space_group": "I-42d", "property": "point defect", "of": {"defect": "interstitial H"}, "method": {"name": "DD-RSH-CAM supercell at one k-point, with the atoms held where r²SCAN+rVV10 left them after a search in PBEsol, and corrected for its size", "program": "VASP 6.6.1, with our DFT code for the band gap and the permittivities, and pydefect 0.10.1 for the correction", "known_error": "Hydrogen's levels were 0.13 eV from measured ones on average in eight semiconductors."}, "notes": ["Charges from +1 to −1 were calculated, in a supercell of 48 atoms whose images lie 11.0 Å apart. There, at one mean-value k-point, away from Γ, VASP relaxed ten defect structures with PBEsol, and then, with r²SCAN+rVV10, the best at each charge that the defect held. A relaxation stops, often at its first step in the second functional, once it is predicted to gain under 4 meV more in the first or 8 meV in the second, and that gain is counted. One that runs out of steps may have up to 50 meV left. The size correction (after Kumagai and Oba) uses a static permittivity of 9.7.", "Only its likeliest places were calculated, so a lower one may have been missed. Only the nearest neighbours are listed, so longer bonds may be left out.", "The remaining notes are on the crystal's structure and ground state.", "The gap in r²SCAN+rVV10 is typically 20 to 30% too narrow, by our tests."], "values": {"host_band_gap_eV": 2.46, "stable_charges": [1, -1], "transition_levels": [{"charges": "+1/-1", "above_valence_band_eV": 2.02, "below_conduction_band_eV": 0.43}]}, "structure": {"cell": {"a": 5.895, "c": 11.604}, "sites": [["Cd", "4a", 0, 0, 0], ["Zn", "4b", 0, 0, 0.5], ["Se", "8d", 0.278, 0.25, 0.125]], "relaxed_in": "r²SCAN+rVV10", "starting_structure": "a calculated one from the Alexandria database"}, "ground_state": {"method": "r²SCAN+rVV10", "program": "our DFT code", "energy_above_hull_meV_per_atom": 4, "magnetic_order": "none"}, "notes_on_the_results": {"notes": ["VASP then ran DD-RSH-CAM on three of the defect's structures and on the perfect cell, with the atoms held. Those are the states that were stable in r²SCAN or might become so, and the hybrid hasn't tested any other charge. The valence-band top is the perfect cell's highest level, moved by r²SCAN's step from its k-point to the true top, and the gap of 2.5 eV is DD-RSH-CAM's by our DFT code. DD-RSH-CAM's share of exact exchange falls from 100% at short range to 15% at long range, which is the inverse of the crystal's electronic permittivity, and is half way between at 0.4 Å.", "As the Fermi level rises through the gap, the defect's charge goes from +1 to −1. (+1/−1) lies 2.02 eV above the valence-band top and 0.43 eV below the conduction-band bottom. It takes more than one electron at once (negative U), and there the charge 0 lies 0.41 eV higher by a hydrogen-like estimate.", "Counting from the valence-band top, the study from r²SCAN+rVV10's energies, in HSE06's gap of 1.9 eV, has (+1/−1) at 1.51 eV. That puts (+1/−1) 0.39 eV below HSE06's conduction-band bottom.", "At a charge of +1, it has 1 Se at 1.48 Å. At a charge of −1, it has 1 Zn at 1.69 Å and 2 Cd at 2.19 to 2.28 Å, and one Zn atom has moved 0.9 Å towards it."]}, "run_times": {"this_property": ["Our DFT code, r²SCAN DFPT permittivity and Born charges with their ground state (8 atoms, 147 k-points, further k-points of its own for the field's response): 32 s on 16 vCPUs (AMD EPYC).", "Our DFT code, RPA@r²SCAN dielectric matrix at one q-point with its ground state (8 atoms, 4 k-points, 841 empty bands, 150 eV screening cutoff): 23 s on 16 vCPUs (AMD EPYC).", "Our DFT code, DD-RSH-CAM single point (8 atoms, 75 k-points): 61 s on 16 vCPUs (AMD EPYC).", "Our DFT code, r²SCAN single point, 2 runs (8 atoms): 6 s (75 k-points) and 8 s (200 k-points) on 4 vCPUs (AMD EPYC).", "Our DFT code, r²SCAN single point with band energies, 3 runs (8 atoms): from 6 s (75 k-points, bands at 3 k-points) to 10 s (5×5×5 k-mesh, bands at 4 k-points) on 4 vCPUs (AMD EPYC), summing to 26 s.", "Our DFT code, HSE06 single point (8 atoms, 75 k-points): 26 s on 16 vCPUs (AMD EPYC).", "Our DFT code, r²SCAN DFPT Γ-point phonons, permittivity and Born charges with their ground state (8 atoms, 147 k-points, further k-points of its own for the field's response): 54 s on 16 vCPUs (AMD EPYC).", "pydefect, finite-size charge corrections, 15 runs: 2 to 3 s each on 4 vCPUs (AMD EPYC), summing to 34 s.", "Its runs, timed or not, include those on the perfect crystal, and the semilocal search for the defect's structures."]}}